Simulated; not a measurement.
{"formula": "Nb4AlC3", "space_group": "P6_3/mmc", "property": "the elastic constants, and the bulk, shear and Young's moduli, in a hybrid", "method": {"name": "small strains in a hybrid, starting from the crystal as relaxed in B3LYP", "program": "dft", "run_in": "B3LYP", "as_run": ["The DFT code strained the relaxed crystal in B3LYP. Its stresses are corrected for a coarse k-mesh by runs of r²SCAN. r²SCAN has next to no gap there, so that correction is rough. With unscreened exchange a metal's shear constants may be further off."], "in_general": "The crystal is strained slightly along each independent direction, in the hybrid that relaxed it and its own magnetic order. Each cell's atoms are relaxed on a coarse k-mesh, and r²SCAN's change of stress on a fine one corrects for that, except in a magnetic or correlated insulator, or where a strain nearly closes r²SCAN's gap. The moduli are Hill's means at 0 K. The DFT code relaxes the crystal and each strained cell's atoms, and gives the stresses. Our own scripts combine them and fit the constants.", "caveats": ["Those differ slightly, which adds to the error of any difference between the runs, and can by itself fail a check."]}, "caution": "Some of these results are doubtful; see the notes after them.", "structure": {"cell": {"a": 3.164, "c": 24.273}, "sites": [["Nb", "4e", 0, 0, 0.1571], ["Nb", "4f", "1/3", "2/3", 0.0555], ["Al", "2c", "1/3", "2/3", 0.25], ["C", "2a", 0, 0, 0], ["C", "4f", "1/3", "2/3", 0.6085]], "relaxed_in": "B3LYP", "starting_structure": "a calculated one from the Materials Project"}, "values": {"bulk_modulus_in_GPa": 218, "shear_modulus_in_GPa": 150, "Young's_modulus_in_GPa": 366}, "notes_on_the_results": {"notes": ["The DFT code strained the relaxed crystal in B3LYP. Its stresses are corrected for a coarse k-mesh by runs of r²SCAN. r²SCAN has next to no gap there, so that correction is rough. With unscreened exchange a metal's shear constants may be further off.", "Elastic constants in GPa (atoms relaxed under strains of about 2%, x along a and y in the plane of a and b): C₁₁ = 436, C₁₂ = 118, C₁₃ = 132, C₃₃ = 339, C₄₄ = 160.", "A polycrystal, by Hill's mean: bulk modulus 218 GPa, shear modulus 150 GPa, Young's modulus 366 GPa, Poisson's ratio 0.22.", "A strain moves atoms by up to 0.06 Å, so a constant may depend on the strain's size.", "With 162 k-points on the coarse mesh in place of 64, the bulk and shear moduli are 218 and 145 GPa, and single strains' stiffnesses move by up to 8%.", "Held at the hybrid's lattice and not its own, and with its atoms relaxed, r²SCAN gives a bulk modulus of 214 GPa and a shear modulus of 149 GPa."], "on_the_method": {"caveats": ["With 162 k-points on the coarse mesh in place of 64, the bulk and shear moduli are 218 and 145 GPa, and single strains' stiffnesses move by up to 8%."]}}, "run_times": {"this_calculation": ["r²SCAN relaxation in a fixed cell for the elastic constants, 5 runs (16 atoms, 972 k-points): from 20 s to 77 s (both of those: 6 steps) on 16 vCPUs (AMD EPYC), summing to 3.7 min.", "B3LYP relaxation in a fixed cell for the elastic constants, 4 runs (16 atoms, 64 k-points): from 1.9 min (5 steps) to 4.3 min (6 steps) on 16 vCPUs (AMD EPYC), summing to 12 min.", "r²SCAN single point for the elastic constants, 8 runs (16 atoms): from 6 s (64 k-points) to 14 s (162 k-points) on 4 vCPUs (AMD EPYC), summing to 74 s.", "r²SCAN single point for the elastic constants, 4 runs (16 atoms, 972 k-points): 4 to 22 s each on 16 vCPUs, summing to 46 s.", "B3LYP single point for the elastic constants, 4 runs (16 atoms, 162 k-points): 59 s to 3.9 min each on 16 vCPUs, summing to 9.6 min.", "Together these used 7.2 vCPU-hours."]}}